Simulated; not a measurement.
{"formula": "Hf2N2S", "space_group": "P-3m1", "property": "dielectric response", "method": {"name": "r²SCAN perturbation theory, at 0 K", "program": "dft", "known_error": "In our tests against measurements, in r²SCAN, electronic permittivities over 5, in transition metals' compounds, were typically 16% too high (12 crystals), and static ones from 20 to 40 were 16% off (20, mostly measured at room temperature)."}, "notes": ["In our tests on crystals that have gaps under 1.5 eV and no Pb or Bi, the electronic permittivity was up to 40% off.", "The indices and the reflectance, at normal incidence, hold well below the gap and above the vibrations, and the polarisability is by Clausius and Mossotti's relation. A single permittivity is a mean over directions, and the single index and the reflectance follow from the mean electronic permittivity. The principal indices are listed lowest first, and the birefringence is their spread.", "Tensors have x along a and y in the plane of a and b, and a Born tensor is that of the atom at its site's listed position, with a row for each direction of the field.", "The listed frequencies are harmonic, at Γ and transverse, with each degenerate set given once. Stability away from Γ wasn't calculated.", "The values leave out spin–orbit coupling.", "The remaining notes are on the crystal's structure and ground state.", "A real form can lie above another if it is made at high pressure or temperature. DFT can also misrank two forms, as r²SCAN puts rutile above anatase, and hcp Co above bcc.", "The gap in r²SCAN is typically 20 to 30% too narrow, by our tests."], "caution": "Some of these results are doubtful; see the notes after them.", "values": {"static_permittivity": 22.7, "electronic_permittivity": 7.92, "ionic_permittivity": 14.8, "refractive_index": 2.81, "principal_refractive_indices": [2.806, 2.806, 2.829], "birefringence": 0.023, "reflectance_below_the_gap": 0.226, "electronic_polarisability_Å3_per_formula_unit": 11.9, "static_permittivity_tensor": [[21.5, 0, 0], [0, 21.5, 0], [0, 0, 25.3]], "electronic_permittivity_tensor": [[7.87, 0, 0], [0, 7.87, 0], [0, 0, 8.0]], "born_charges_e": [{"site": "Hf", "mean": 4.99, "tensor": [[5.03, 0, 0], [0, 5.03, 0], [0, 0, 4.9]]}, {"site": "N", "mean": -3.64, "tensor": [[-3.83, 0, 0], [0, -3.83, 0], [0, 0, -3.26]]}, {"site": "S", "mean": -2.7, "tensor": [[-2.41, 0, 0], [0, -2.41, 0], [0, 0, -3.27]]}], "infrared_active_frequencies_cm-1": [168, 226, 524, 548], "permittivity_that_each_adds": [5.34, 4.97, 3.74, 0.79], "other_optical_frequencies_cm-1": [121, 202, 603, 620], "highest_polar_longitudinal_frequency_cm-1": 696}, "structure": {"cell": {"a": 3.579, "c": 6.418}, "sites": [["Hf", "2d", "1/3", "2/3", 0.2966], ["N", "2d", "1/3", "2/3", 0.6342], ["S", "1a", 0, 0, 0]], "relaxed_in": "r²SCAN", "starting_structure": "a calculated one from the Materials Project"}, "ground_state": {"method": "r²SCAN", "program": "dft", "energy_above_hull_meV_per_atom": 15, "magnetic_order": "none"}, "notes_on_the_results": {"notes": ["The k-mesh may be coarse for the vibrations. It wasn't refined further, since a small error in their forces would change the static permittivity by under 4%.", "Of the 14.8 that the ions add to the mean permittivity, 5.34 comes from the vibration at 168 cm⁻¹ (kinetic energy 92% S), 4.97 from that at 226 cm⁻¹ (80% S and 12% Hf) and 3.74 from that at 524 cm⁻¹ (93% N). The polar vibrations' mean frequency, weighted by what each adds and taken over inverse squares, is 221 cm⁻¹.", "The lowest optical vibration's kinetic energy is 98% Hf, and the highest one's 98% N.", "The structure's symmetry forbids piezoelectricity.", "The remaining notes are on the crystal's structure and ground state.", "The crystal lies 15 meV per atom above another structure of this formula, one built by analogy with a form of Zr₂N₂S, in space group P6_3/mmc."]}, "run_times": {"this_property": ["r²SCAN DFPT Γ-point phonons, permittivity and Born charges with their ground state (5 atoms, 243 k-points, 243-point k-mesh for the density and further k-points of its own for the field's response): 32 s on 4 vCPUs (AMD EPYC)."]}}